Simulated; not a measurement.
{"formula": "PdPtAu", "space_group": "C2/m", "property": "Bader charges", "method": {"name": "r²SCAN, with Bader's analysis of the density", "program": "our DFT code", "known_error": "In our tests on over 100 crystals, our DFT code's and VASP's mean charges of an element differed by 0.01 e in the median, and by about 0.3 e at most, in perchlorates, where our DFT code's match a calculation with all the electrons."}, "notes": ["A Bader charge is not an oxidation state: in a salt it's usually smaller, and in an alloy it also counts how the atoms share the space.", "Our own script averages the atoms' charges, and gives any maximum of the density on a bond between two like atoms of a non-metal or metalloid to those atoms.", "Electrons between the atoms, as in an electride, count as an atom's unless the density has a maximum there.", "The values leave out spin–orbit coupling."], "structure": {"cell": {"a": 8.838, "b": 3.929, "c": 5.723, "beta": 106.68}, "sites": [["Pd", "4i", -0.0004, 0, 0.2576], ["Pt", "4i", 0.3346, 0, 0.4246], ["Au", "4i", 0.3345, 0, 0.9173]], "relaxed_in": "r²SCAN", "starting_structure": "a calculated one from the Alexandria database"}, "values": {"mean_charges_e": {"Pd": 0.12, "Pt": -0.09, "Au": -0.03}, "mean_basin_volumes_Å3": {"Pd": 14.5, "Pt": 16.5, "Au": 16.6}}, "ground_state": {"method": "r²SCAN", "program": "our DFT code", "energy_above_hull_meV_per_atom": 54, "magnetic_order": "none"}, "run_times": {"this_property": ["Our DFT code, r²SCAN single point with Bader charges (6 atoms, 972 k-points): 21 s on 4 vCPUs (AMD EPYC)."]}}